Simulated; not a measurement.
{"formula": "Zn4TeSe3", "space_group": "P-43m", "property": "point defect", "of": {"defect": "Se on Zn's site"}, "method": {"name": "r²SCAN+rVV10 supercell at one k-point, searched from several starting structures in PBEsol, corrected for its size, and set against HSE06's band edges, with the energies of the states that are stable or nearly so from a larger supercell of 96 atoms", "program": "VASP 6.6.1, with our DFT code for the band edges and the permittivity, and pydefect 0.10.1 for the correction", "known_error": "This sort of defect wasn't checked systematically, but donors' levels deeper than 0.1 eV were 0.4 eV from measured ones on average, and anion vacancies' 0.6 eV; formation energies were 0.5 eV off for Schottky and Frenkel pairs, nearly all in halides, and a like calculation of neutral oxygen vacancies was 0.8 eV off; those tests had no larger supercell."}, "notes": ["Charges from +4 to −2 were calculated, in a supercell of 48 atoms whose images lie 10.0 Å apart. There, at one mean-value k-point, away from Γ, VASP relaxed 28 defect structures with PBEsol, and then, with r²SCAN+rVV10, the best at each charge that the defect held. A relaxation stops, often at its first step in the second functional, once it is predicted to gain under 4 meV more in the first or 8 meV in the second, and that gain is counted. One that runs out of steps may have up to 50 meV left. The size correction (after Kumagai and Oba) uses a static permittivity of 9.7.", "The remaining notes are on the crystal's structure and ground state.", "The gap in r²SCAN+rVV10 is typically 20 to 30% too narrow, by our tests.", "With spin–orbit coupling a gap in r²SCAN+rVV10 is usually too narrow, so it needn't be nearer the real one than the gap without."], "caution": "Some of these results are doubtful; see the notes after them.", "values": {"host_band_gap_eV": 2.13, "stable_charges": [2, 1, 0, -2], "further_charges_may_be_stable": true, "transition_levels": [{"charges": "+2/+1", "above_valence_band_eV": 0.09, "below_conduction_band_eV": 2.04}, {"charges": "+1/0", "above_valence_band_eV": 0.4, "below_conduction_band_eV": 1.73}, {"charges": "0/-2", "above_valence_band_eV": 1.5, "below_conduction_band_eV": 0.63}], "formation_energy_with_fermi_level_at_valence_band_top_eV": {"+2": 2.08, "+1": 2.17, "0": 2.57, "-1": 4.15, "-2": 5.56}, "formation_energy_with_fermi_level_in_mid_gap_eV": 2.57, "growth_for_these_energies": {"favours_the_defect": "most", "chemical_potentials_from_elements_at_0_K_eV": {"Se": -0.59, "Zn": -1.07}, "in_equilibrium_with": ["the phases into which the crystal would decompose, in its place", "elemental Te", "solid ZnSe from the Materials Project"]}, "opposite_growth": {"chemical_potentials_from_elements_at_0_K_eV": {"Se": -1.66, "Zn": 0.0}, "in_equilibrium_with": ["the phases into which the crystal would decompose, in its place", "elemental Zn", "solid ZnTe from the Materials Project"], "adds_to_formation_energy_eV": 2.14}, "unpaired_electrons": {"+2": 0, "+1": 1, "0": 0, "-2": 0}, "capture_of_a_carrier": {"charge_before": -2, "captures": "hole", "zero_phonon_line_eV": 1.41, "relaxation_energy_eV": 0.26, "mean_phonon_energy_meV": 19, "huang_rhys_factor": 13.5, "classical_barrier_to_nonradiative_capture_eV": 1.25, "emission_peak_if_radiative_eV": 1.15, "emission_width_at_300_K_eV": 0.28}}, "structure": {"cell": {"a": 5.754}, "sites": [["Zn", "4e", 0.2591, 0.2591, 0.2591], ["Te", "1a", 0, 0, 0], ["Se", "3c", 0, 0.5, 0.5]], "relaxed_in": "r²SCAN+rVV10", "starting_structure": "an ordered model of a disordered alloy, made by putting other elements into a structure from the Materials Project or the Crystallography Open Database and relaxing it with the learned potential PET-OMat"}, "ground_state": {"method": "r²SCAN+rVV10", "program": "our DFT code", "energy_above_hull_meV_per_atom": 20, "magnetic_order": "none"}, "notes_on_the_results": {"notes": ["Aligned by the mean electrostatic potential, HSE06's valence-band top lies 0.30 eV below r²SCAN+rVV10's, and its conduction-band bottom 0.26 eV above r²SCAN+rVV10's, whose gap is 1.57 eV with the supercell's settings. These values leave out spin–orbit coupling, which narrows the ground state's gap by 0.17 eV. Unless it is said below, a deep level stays put while those edges move, so its depth changes by that edge's shift.", "With r²SCAN+rVV10, VASP also relaxed the states that are stable or nearly so in a larger supercell, of 96 atoms whose images lie 14.1 Å apart, and corrected them likewise. That changed their energies by −0.05 eV at +2, −0.02 eV at +1, −0.03 eV at 0, +0.01 eV at −1 and +0.13 eV at −2. The results include those changes, while the structures, the relaxation that follows a capture and any other state's energy are the first cell's. Counting from the valence-band top, the first cell alone gave (+2/+1) at 0.07 eV; (+1/0) at 0.40 eV; (0/−2) at 1.42 eV.", "The level (0/−2) takes more than one electron at once, but there the charge −1 lies 0.08 eV higher, so near that a negative U isn't shown.", "At a charge of +2, it has 3 Se at 2.60 to 2.66 Å and 1 Te at 2.67 Å, where Zn had 3 Se at 2.46 Å and 1 Te at 2.58 Å. At a charge of +1, with one unpaired electron and 74% of the atoms' spin on two Se, it has 3 Se at 2.57 to 3.07 Å and 1 Te at 2.64 Å, where Zn had 3 Se at 2.46 Å and 1 Te at 2.58 Å, and lies 0.5 Å off the site. At a charge of 0, it has 2 Se at 2.60 Å and 1 Te at 2.62 Å, where Zn had 3 Se at 2.46 Å and 1 Te at 2.58 Å (of which 1 Se is now 3.39 Å away), and lies 0.9 Å off the site. At a charge of −2, it has 1 Se at 2.33 Å and 1 Zn at 2.38 Å, where Zn had 3 Se at 2.46 Å and 1 Te at 2.58 Å (of which 1 Te is now 3.55 Å away and 2 Se are now 3.14 to 3.39 Å away), and lies 1.7 Å off the site, and one Se atom has moved 1.2 Å away from the defect's site.", "These energies put the crystal 20 meV per atom above its competing phases of other formulas, which is within the functional's error, so it is taken as level with them, which narrows the chemical potentials' range or fixes them.", "At a charge of −2 the defect can capture a hole from the valence-band top, which frees 1.41 eV. The atoms then move, by 4.3 amu^½ Å in mass-weighted distance, and give 0.26 eV to phonons, so the emission peaks at 1.15 eV. Of that relaxation, 0.08 eV is the correction for the cell's size, mostly for the ions' polarisation beyond it. The motion and its forces are only those within the cell. By the forces that set off that motion, the phonons' mean energy is 19 meV, and so the Huang–Rhys factor is 14. That makes the band 0.17 eV wide at half its height in the cold, and 0.28 eV at 300 K. The two states' parabolas cross 1.3 eV up, which is the classical barrier to capture without light. Any error in HSE06's gap passes into these energies. This capture is at the level (−1/−2), 1.41 eV above the valence-band top and 0.72 eV below the conduction-band bottom. That isn't among the levels above, since the state at a charge of −1 misses being stable by 0.08 eV where it comes nearest. In that state, with one unpaired electron and 49% of the atoms' spin on one Se, it has 1 Se at 2.36 Å and 1 Zn at 2.50 Å, where Zn had 3 Se at 2.46 Å and 1 Te at 2.58 Å (of which 1 Te is now 3.49 Å away and 2 Se are now 3.06 Å away), and lies 1.4 Å off the site, and one Se atom has moved 1.0 Å away from the defect's site. Stiff modes rule the phonons' mean energy, so the Huang–Rhys factor is a lower bound. In our tests in GaN, this method's emission peaks were 0.15 to 0.9 eV too low.", "That near the valence-band top, and at so high a charge, (+2/+1) may not lie in the gap at all, given the error of the correction for the cell's size.", "The level (+2/+1) lies inside r²SCAN's own valence band, and would leave the gap if it moved with that edge to HSE06's. Only the nearest neighbours are listed, so longer bonds may be left out."]}, "run_times": {"this_property": ["Our DFT code, r²SCAN single point, 2 runs (8 atoms): 8 s (54 k-points) and 8 s (256 k-points) on 4 vCPUs (AMD EPYC).", "Our DFT code, r²SCAN single point with band energies, 3 runs (8 atoms): from 7 s (54 k-points, bands at 3 k-points) to 10 s (54 k-points, bands at 36 k-points) on 4 vCPUs (AMD EPYC), summing to 25 s.", "Our DFT code, HSE06 single point (8 atoms, 54 k-points): 17 s on 16 vCPUs (AMD EPYC).", "Our DFT code, r²SCAN DFPT Γ-point phonons, permittivity and Born charges with their ground state (8 atoms, 5×5×5 k-mesh, 7×7×7 k-mesh for the density and further k-points of its own for the field's response): 40 s on 16 vCPUs (AMD EPYC).", "pydefect, finite-size charge corrections, 31 runs: 2 to 5 s each on 4 vCPUs (AMD EPYC), summing to 88 s.", "Its runs, timed or not, include those on the perfect crystal, and any on an element, but not those behind its hull of competing phases."]}}